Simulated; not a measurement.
{"formula": "Ni12Ga3Al", "space_group": "P4/mmm", "property": "Bader charges", "method": {"name": "r²SCAN, with Bader's analysis of the density", "program": "our DFT code", "known_error": "In our tests on over 100 crystals, our DFT code's and VASP's mean charges of an element differed by 0.01 e in the median, and by about 0.3 e at most, in perchlorates, where our DFT code's match a calculation with all the electrons."}, "notes": ["Sites are numbered by element in the order of the structure's list, and are given only where an element's atoms differ by 0.05 e or more.", "A Bader charge is not an oxidation state: in a salt it's usually smaller, and in an alloy it also counts how the atoms share the space.", "Our own script averages the atoms' charges, and gives any maximum of the density on a bond between two like atoms of a non-metal or metalloid to those atoms.", "Electrons between the atoms, as in an electride, count as an atom's unless the density has a maximum there.", "The remaining notes are on the crystal's structure and ground state.", "r²SCAN can give a metal moments that are too large, or that the real one lacks, and can choose the wrong order."], "values": {"mean_charges_e": {"Ni": -0.29, "Ga": 0.46, "Al": 2.05}, "charges_of_unlike_sites_e": {"Ni1": -0.15, "Ni2": -0.64, "Ni3": -0.16, "Ni4": -0.15, "Ni5": -0.43}, "mean_basin_volumes_Å3": {"Ni": 11.6, "Ga": 10.9, "Al": 5.0}}, "structure": {"cell": {"a": 3.535, "c": 14.145}, "sites": [["Ni", "1a", 0, 0, 0], ["Ni", "1b", 0, 0, 0.5], ["Ni", "2g", 0, 0, 0.2504], ["Ni", "4i", 0, 0.5, 0.1252], ["Ni", "4i", 0, 0.5, 0.3757], ["Ga", "1c", 0.5, 0.5, 0], ["Ga", "2h", 0.5, 0.5, 0.2502], ["Al", "1d", 0.5, 0.5, 0.5]], "relaxed_in": "r²SCAN", "starting_structure": "a calculated one from the Alexandria database"}, "ground_state": {"method": "r²SCAN", "program": "our DFT code", "energy_above_hull_meV_per_atom": 0, "magnetic_order": "ferromagnetic"}, "run_times": {"this_property": ["Our DFT code, r²SCAN single point with Bader charges (16 atoms, 1,176 k-points, spin-polarised): 69 s on 16 vCPUs (AMD EPYC)."]}}